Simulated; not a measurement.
{"formula": "Sr2YbSbO6", "space_group": "P2_1/c", "property": "Bader charges", "method": {"name": "r²SCAN, with Bader's analysis of the density", "program": "our DFT code", "known_error": "In our tests on over 100 crystals, our DFT code's and VASP's mean charges of an element differed by 0.01 e in the median, and by about 0.3 e at most, in perchlorates, where our DFT code's match a calculation with all the electrons."}, "notes": ["A Bader charge is not an oxidation state: in a salt it's usually smaller, and in an alloy it also counts how the atoms share the space.", "Our own script averages the atoms' charges, and gives any maximum of the density on a bond between two like atoms of a non-metal or metalloid to those atoms.", "The values leave out spin–orbit coupling.", "The remaining notes are on the crystal's structure and ground state.", "r²SCAN binds trivalent Yb too weakly, by about 0.6 eV for each Yb atom beyond its usual error, and divalent YbCl₂ by 0.4, in our tests against measurement. It also puts Yb's filled 4f levels too high, which narrows the gap of a compound of divalent Yb or closes it.", "Beside the open 4f shell of trivalent Ce, Eu or Yb, the gap in r²SCAN usually opens at the 4f levels, and was 4 to 8 times too narrow in our tests on five oxides.", "With spin–orbit coupling a gap in r²SCAN is usually too narrow, so it needn't be nearer the real one than the gap without.", "r²SCAN can choose the wrong magnetic order, or give one to a crystal that really has none."], "caution": "The crystal's structure or ground state is in some doubt; see the notes after the results.", "values": {"mean_charges_e": {"Sr": 1.62, "Yb": 2.14, "Sb": 3.05, "O": -1.41}, "mean_basin_volumes_Å3": {"Sr": 16.5, "Yb": 11.7, "Sb": 8.8, "O": 14.1}}, "structure": {"cell": {"a": 5.793, "b": 5.814, "c": 10.016, "beta": 125.12}, "sites": [["Sr", "4e", 0.2572, 0.0294, 0.7505], ["Yb", "2a", 0, 0, 0], ["Sb", "2d", 0.5, 0, 0.5], ["O", "4e", 0.1911, 0.0179, 0.2631], ["O", "4e", 0.2668, 0.7055, 0.0365], ["O", "4e", 0.3372, 0.2285, 0.0396]], "relaxed_in": "r²SCAN", "starting_structure": "a calculated one from the Materials Project"}, "ground_state": {"method": "r²SCAN", "program": "our DFT code", "energy_above_hull_meV_per_atom": 0, "magnetic_order": "ferromagnetic", "kind_of_order_is_decided_in_this_method": false}, "notes_on_the_results": {"notes": ["The remaining notes are on the crystal's structure and ground state.", "Learned potentials relaxed some other structures of this formula and put them higher, and DFT didn't calculate them, so one may still be lower.", "The magnetic order is undecided, since the lowest states are too close to rank with confidence."]}, "run_times": {"this_property": ["Our DFT code, r²SCAN single point with Bader charges (20 atoms, 192 k-points, spin-polarised): 5.9 min on 16 vCPUs (AMD EPYC)."]}}